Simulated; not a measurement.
{"subject": "A step of wet etching: the Si–N bond of Si(NHSiH₃)(OH)₂–NHSiH₃, attacked in water by HO₂⁻, keeping its O–O bond, with 3 further water molecules", "context": "The cluster is a free molecule that stands for one site of silicon nitride, with no lattice to hold it. The etchant is met in the SC-1 clean. Clusters and etchants are crossed systematically, so this needn't be a workable etch, and one step's rate isn't a film's etch rate.", "cluster_smiles": "O[Si:1](O)(N[SiH3])[NH:2][SiH3]", "etchant_smiles": "[O-:3]O", "numbered_atoms": "1 is the centre, 2 leaves it, and 3 or an atom like it attacks. Protons on N, O, S and halogens are free to move, so the names are of the starting forms.", "total_charge": -1, "method": {"search": "A learned potential (OrbMol-v2), with a correction for the solvent that we fitted to DFT, searched at random for the complexes, intermediates and saddles, with protons passing directly or by way of the other molecules. It kept only paths on which the named etchant breaks the named bond, though a water may bind the centre too, and which leave the cluster's other bonds whole. So an attack by another of the molecules, on another bond or on a capping group may be faster. Most of that search ran on a quicker network that we taught to copy the potential, which then refined the lowest. All structures are closed shells, so no path by way of radicals, or of the solid's own electrons and holes, was searched.", "structures_and_vibrations": "B3LYP-D4 in PySCF, in a C-PCM continuum of water with SMD's radii (but at least 2 Å for metals), then converged the lowest candidates, followed each saddle downhill to both its ends by relaxations in short steps, and gave the vibrations, by differences of its forces. Its basis is def2-SVP on H to F, and def2-TZVP on heavier atoms without the main groups' f functions, with diffuse functions on N, chalcogens and halogens. Every structure, vibration and energy here is from DFT or beyond. ", "energies": "Final energies are single points by PySCF, in the def2-TZVPD basis with density fitting, in SMD's continuum of water at 25 °C, with SMD18's radii for Br and I and at least 2 Å for each metal. Elements past Kr have def2's scalar-relativistic core potentials, and there is no other relativity, no spin–orbit coupling and no counterpoise correction. The second continuum is C-PCM, with 1.2 times the van der Waals radii (1.32 Å for H, and at least 2.4 Å for metals) and no surface tensions. The values in a vacuum are on the same structures. There most ions with two or more negative charges don't bind their last electrons, which only the basis holds in. CCSD(T) is a composite estimate of its basis limit in a vacuum, with ωB97M-V's solvation energy added: Hartree–Fock in quadruple zeta, MP2's correlation extrapolated from triple and quadruple zeta (both by PySCF), and Psi4's DLPNO-CCSD(T) less its local MP2 in triple zeta, with its normal cut-offs, but for a tight one on pairs and looser ones on triples. The bases are jun-cc-pV(n+d)Z for H, B to F and Al to Cl, cc-pwCVnZ for the d block, and aug-cc-pwCVnZ less its highest diffuse shell for the heavier p block, with core potentials from Cu on. The d block's outer cores and the heavier p block's d shells are correlated, and other cores are frozen. On 14 small reactions of ours, the local approximation was 0.014 eV (0.6% of their mean size) from canonical CCSD(T) on average, and at most 0.04 eV (3%), and bound every complex a little too weakly.", "charges_and_bond_orders": "Charges, Wiberg's bond orders (both in intrinsic atomic orbitals) and frontier levels are ωB97M-V's in SMD. Atoms are numbered by their lines in that point's own structure, and angles are in degrees.", "free_energies": "A free energy adds to each method's energy the zero-point and thermal terms of a rigid rotor and harmonic oscillator, with Grimme's free-rotor entropy for soft modes, at 1 mol/L. Each state is the lowest arrangement that was found for it, with no symmetry number or entropy of conformers, so values are for one bond. Changes of conformer and of hydrogen bonds, the moves of protons away from an intermediate's centre or within the reactants' and products' complexes, and a metal's uptake of water are all taken to be fast.", "barriers_and_rates": "The barrier is the largest rise in free energy along the path, from the separate reactants, their complex, or any intermediate that is reached before that rise's top. B3LYP-D4, with estimated thermal terms, judges which minima off the path are so reached. But where such a minimum seemed deep enough to raise the barrier, and its way in lay within about 30 kJ/mol of that top, ωB97M-V at 25 °C settles it for all methods. Every method's barrier is along the path that is lowest by ωB97M-V, which needn't be its own lowest. Rates are Eyring's, with no tunnelling or recrossing. The continuum is that of pure water at 25 °C at every temperature, which is a rough stand-in for a hot or concentrated bath, and its own entropy is counted in the energy. Bringing molecules together costs a gas's entropy here, so a barrier from the separate reactants probably grows too fast with temperature, by roughly 15 kJ/mol in 100 K, and these rates give no reliable activation energy."}, "known_errors": "These calculations missed their check against measurements, in every method. On 31 measured rates of molecules in water, ωB97M-V's barriers are 13 kJ/mol (17%) off on average, which is over a hundredfold in rate. It orders 49 of 53 clearly different pairs of molecules' rates rightly, but its differences are about as far off as the measured ones are large. Against 19 etch rates of Si, Ge and their compounds, each taken as one site's barrier, it's 27 kJ/mol (30%) off, and orders only 16 of 21 clear pairs rightly, so it doesn't predict selectivities. Its 22 activation energies are 30 kJ/mol (51%) too low on average. No molecule tested an oxidation, fluoride's attack on Si, or any bond of Si or Ge but Si–O, and nothing tested HfO₂, ZrO₂, a low-k film or any III–V compound but AlN. For Si–N bonds, ωB97M-V's barriers are 38 kJ/mol (40%) too low on average against six etch rates of silicon nitride, and they wrongly make it faster than silica in dilute HF. In our own tests, three new searches in place of the one, with an earlier and less thorough way of following them up, moved 102 barriers by 4 kJ/mol (6%) on average, 13 of them by over 10, and by at most 26. Converging and vibrating the structures again in a triple-zeta basis on every atom moved 21 smaller cases' barriers by 1.2 kJ/mol (1.4%) on average, and by at most 4. The forces leave out the grid's response. Adding it, on a finer grid, moved 34 structures' free energies by 0.3 kJ/mol on average (0.4% of a typical barrier), and by at most 3.", "separate_reactants": {"about": "The zero of every level is the cluster alone at 1 mol/L, and the etchant together with its waters at 1 mol/L, each in the continuum. The etchant's waters are arranged as in a further search, for forms with fewer hydrogen bonds, whose softer vibrations lower the free energy. ", "cluster": {"centre": "Si2", "centre's_charge": 1.86, "centre's_neighbours": [{"atoms": "Si2–N6", "group": "NH(Si), which leaves", "length_ang": 1.708, "bond_order": 0.78, "charge": -1.21, "hydrogen_bonds_accepted": 0}, {"atoms": "Si2–O1", "group": "OH", "length_ang": 1.65, "bond_order": 0.75, "charge": -0.91, "hydrogen_bonds_accepted": 0, "angle_from_the_leaving_atom": 104}, {"atoms": "Si2–O3", "group": "OH", "length_ang": 1.652, "bond_order": 0.73, "charge": -0.91, "hydrogen_bonds_accepted": 0, "angle_from_the_leaving_atom": 115}, {"atoms": "Si2–N4", "group": "NH(Si)", "length_ang": 1.708, "bond_order": 0.77, "charge": -1.21, "hydrogen_bonds_accepted": 0, "angle_from_the_leaving_atom": 110}], "highest_filled_eV": -9.76, "lowest_empty_eV": 0.717}, "etchant_with_its_waters": {"molecules": "HO₂⁻ + 3 H₂O", "highest_filled_eV": -8.871, "imaginary_modes_counted_as_real_per_cm": ["54i"]}}, "mechanism": "associative: the centre takes a new group, and the bond breaks afterwards", "lowest_path_found": [{"point": "the reactants' complex", "molecules": "Si₃H₉N₂O₂⁻ + H₂O₂ + 3 H₂O", "free_energy_at_25_C_kJ_per_mol": {"ωB97M-V": 6.0, "PBE0-D3(BJ)": -0.2, "r²SCAN-D4": -2.4, "LC-ωPBE-D3(BJ)": 7.9, "ωB97M-V in C-PCM": 0.7}, "energy_without_thermal_terms_by_ωB97M-V_kJ_per_mol": -74.6, "centre": "Si2", "centre's_charge": 1.8, "centre's_neighbours": [{"atoms": "Si2–N6", "group": "NH(Si), which leaves", "length_ang": 1.727, "bond_order": 0.74, "charge": -1.2, "hydrogen_bonds_accepted": 0}, {"atoms": "Si2–O1", "group": "OH", "length_ang": 1.668, "bond_order": 0.7, "charge": -0.94, "hydrogen_bonds_accepted": 0, "angle_from_the_leaving_atom": 110}, {"atoms": "Si2–O3", "group": "O", "length_ang": 1.605, "bond_order": 0.9, "charge": -1.02, "hydrogen_bonds_accepted": 3, "angle_from_the_leaving_atom": 112}, {"atoms": "Si2–N4", "group": "NH(Si)", "length_ang": 1.733, "bond_order": 0.71, "charge": -1.21, "hydrogen_bonds_accepted": 0, "angle_from_the_leaving_atom": 105}]}, {"point": "saddle 1", "what": "Between the two ends of its descents, Si2–O8 forms.", "unstable_mode_per_cm": "104i", "that_mode_mostly_changes": ["Si2–O8"], "free_energy_at_25_C_kJ_per_mol": {"ωB97M-V": 42.7, "PBE0-D3(BJ)": 46.8, "r²SCAN-D4": 38.0, "LC-ωPBE-D3(BJ)": 50.6, "ωB97M-V in C-PCM": 39.6}, "energy_without_thermal_terms_by_ωB97M-V_kJ_per_mol": -40.3, "centre": "Si2", "centre's_charge": 1.79, "centre's_neighbours": [{"atoms": "Si2–N6", "group": "NH(Si), which leaves", "length_ang": 1.728, "bond_order": 0.74, "charge": -1.18, "hydrogen_bonds_accepted": 0}, {"atoms": "Si2–O1", "group": "OH", "length_ang": 1.67, "bond_order": 0.7, "charge": -0.9, "hydrogen_bonds_accepted": 0, "angle_from_the_leaving_atom": 118}, {"atoms": "Si2–O3", "group": "OH", "length_ang": 1.662, "bond_order": 0.73, "charge": -0.93, "hydrogen_bonds_accepted": 0, "angle_from_the_leaving_atom": 117}, {"atoms": "Si2–N4", "group": "NH(Si)", "length_ang": 1.759, "bond_order": 0.67, "charge": -1.2, "hydrogen_bonds_accepted": 0, "angle_from_the_leaving_atom": 100}, {"atoms": "Si2–O8", "group": "O(O)", "length_ang": 2.314, "bond_order": 0.23, "charge": -0.53, "hydrogen_bonds_accepted": 2, "angle_from_the_leaving_atom": 83}], "other_imaginary_modes_counted_as_real_per_cm": ["33i"]}, {"point": "intermediate 1", "what": "an adduct", "molecules": "Si₃H₁₁N₂O₄⁻ + 3 H₂O", "free_energy_at_25_C_kJ_per_mol": {"ωB97M-V": 25.0, "PBE0-D3(BJ)": 30.3, "r²SCAN-D4": 23.2, "LC-ωPBE-D3(BJ)": 33.0, "ωB97M-V in C-PCM": 18.1}, "energy_without_thermal_terms_by_ωB97M-V_kJ_per_mol": -71.2, "centre": "Si2", "centre's_charge": 1.77, "centre's_neighbours": [{"atoms": "Si2–N6", "group": "NH(Si), which leaves", "length_ang": 1.758, "bond_order": 0.7, "charge": -1.17, "hydrogen_bonds_accepted": 1}, {"atoms": "Si2–O1", "group": "OH", "length_ang": 1.694, "bond_order": 0.67, "charge": -0.89, "hydrogen_bonds_accepted": 1, "angle_from_the_leaving_atom": 118}, {"atoms": "Si2–O3", "group": "OH", "length_ang": 1.753, "bond_order": 0.57, "charge": -0.9, "hydrogen_bonds_accepted": 1, "angle_from_the_leaving_atom": 92}, {"atoms": "Si2–N4", "group": "NH(Si)", "length_ang": 1.743, "bond_order": 0.74, "charge": -1.18, "hydrogen_bonds_accepted": 0, "angle_from_the_leaving_atom": 123}, {"atoms": "Si2–O8", "group": "O(O)", "length_ang": 1.905, "bond_order": 0.41, "charge": -0.53, "hydrogen_bonds_accepted": 0, "angle_from_the_leaving_atom": 87}]}, {"point": "saddle 2", "what": "Between the two ends of its descents, H27 moves from O11 to N6.", "unstable_mode_per_cm": "849i", "that_mode_mostly_changes": ["O11–H27", "N6–H27"], "free_energy_at_25_C_kJ_per_mol": {"ωB97M-V": 66.5, "PBE0-D3(BJ)": 61.0, "r²SCAN-D4": 51.5, "LC-ωPBE-D3(BJ)": 67.1, "ωB97M-V in C-PCM": 60.9}, "energy_without_thermal_terms_by_ωB97M-V_kJ_per_mol": -19.1, "centre": "Si2", "centre's_charge": 1.78, "centre's_neighbours": [{"atoms": "Si2–N6", "group": "NH₂(Si), which leaves", "length_ang": 1.851, "bond_order": 0.54, "charge": -1.04, "hydrogen_bonds_accepted": 0}, {"atoms": "Si2–O1", "group": "OH", "length_ang": 1.691, "bond_order": 0.7, "charge": -0.89, "hydrogen_bonds_accepted": 1, "angle_from_the_leaving_atom": 111}, {"atoms": "Si2–O3", "group": "OH", "length_ang": 1.739, "bond_order": 0.6, "charge": -0.96, "hydrogen_bonds_accepted": 0, "angle_from_the_leaving_atom": 94}, {"atoms": "Si2–N4", "group": "NH(Si)", "length_ang": 1.739, "bond_order": 0.75, "charge": -1.17, "hydrogen_bonds_accepted": 0, "angle_from_the_leaving_atom": 116}, {"atoms": "Si2–O8", "group": "O(O)", "length_ang": 1.833, "bond_order": 0.49, "charge": -0.58, "hydrogen_bonds_accepted": 0, "angle_from_the_leaving_atom": 90}], "other_changing_bonds": [{"atoms": "N6–H27", "length_ang": 1.226, "bond_order": 0.49}, {"atoms": "O11–H27", "length_ang": 1.299, "bond_order": 0.36}]}, {"point": "intermediate 2", "what": "an adduct", "molecules": "Si₃H₁₁N₂O₄⁻ + 3 H₂O", "free_energy_at_25_C_kJ_per_mol": {"ωB97M-V": 38.5, "PBE0-D3(BJ)": 42.8, "r²SCAN-D4": 29.0, "LC-ωPBE-D3(BJ)": 44.8, "ωB97M-V in C-PCM": 34.8}, "energy_without_thermal_terms_by_ωB97M-V_kJ_per_mol": -47.6, "centre": "Si2", "centre's_charge": 1.79, "centre's_neighbours": [{"atoms": "Si2–N6", "group": "NH₂(Si), which leaves", "length_ang": 2.089, "bond_order": 0.34, "charge": -0.94, "hydrogen_bonds_accepted": 0}, {"atoms": "Si2–O1", "group": "OH", "length_ang": 1.673, "bond_order": 0.71, "charge": -0.94, "hydrogen_bonds_accepted": 0, "angle_from_the_leaving_atom": 84}, {"atoms": "Si2–O3", "group": "OH", "length_ang": 1.674, "bond_order": 0.7, "charge": -0.92, "hydrogen_bonds_accepted": 0, "angle_from_the_leaving_atom": 83}, {"atoms": "Si2–N4", "group": "NH(Si)", "length_ang": 1.741, "bond_order": 0.74, "charge": -1.19, "hydrogen_bonds_accepted": 0, "angle_from_the_leaving_atom": 88}, {"atoms": "Si2–O9", "group": "O(O)", "length_ang": 1.744, "bond_order": 0.59, "charge": -0.61, "hydrogen_bonds_accepted": 0, "angle_from_the_leaving_atom": 176}]}, {"point": "saddle 3", "what": "Between the two ends of its descents, Si2–N6 breaks.", "unstable_mode_per_cm": "140i", "that_mode_mostly_changes": ["Si2–N6"], "free_energy_at_25_C_kJ_per_mol": {"ωB97M-V": 40.2, "PBE0-D3(BJ)": 46.0, "r²SCAN-D4": 32.0, "LC-ωPBE-D3(BJ)": 50.0, "ωB97M-V in C-PCM": 34.6}, "energy_without_thermal_terms_by_ωB97M-V_kJ_per_mol": -41.1, "centre": "Si2", "centre's_charge": 1.82, "centre's_neighbours": [{"atoms": "Si2–N6", "group": "NH₂(Si), which leaves", "length_ang": 2.45, "bond_order": 0.19, "charge": -0.98, "hydrogen_bonds_accepted": 0}, {"atoms": "Si2–O1", "group": "OH", "length_ang": 1.657, "bond_order": 0.74, "charge": -0.94, "hydrogen_bonds_accepted": 0, "angle_from_the_leaving_atom": 79}, {"atoms": "Si2–O3", "group": "OH", "length_ang": 1.656, "bond_order": 0.73, "charge": -0.92, "hydrogen_bonds_accepted": 0, "angle_from_the_leaving_atom": 79}, {"atoms": "Si2–N4", "group": "NH(Si)", "length_ang": 1.724, "bond_order": 0.76, "charge": -1.19, "hydrogen_bonds_accepted": 0, "angle_from_the_leaving_atom": 83}, {"atoms": "Si2–O9", "group": "O(O)", "length_ang": 1.71, "bond_order": 0.64, "charge": -0.61, "hydrogen_bonds_accepted": 0, "angle_from_the_leaving_atom": 176}]}, {"point": "the products' complex", "molecules": "Si₂H₆NO₄⁻ + SiH₅N + 3 H₂O", "free_energy_at_25_C_kJ_per_mol": {"ωB97M-V": -8.5, "PBE0-D3(BJ)": -11.4, "r²SCAN-D4": -19.4, "LC-ωPBE-D3(BJ)": -2.0, "ωB97M-V in C-PCM": -12.9}, "energy_without_thermal_terms_by_ωB97M-V_kJ_per_mol": -86.7, "centre": "Si2", "centre's_charge": 1.83, "centre's_neighbours": [{"atoms": "Si2–N6", "group": "NH₂(Si), which leaves", "length_ang": 3.702, "bond_order": 0, "charge": -1.01, "hydrogen_bonds_accepted": 1}, {"atoms": "Si2–O1", "group": "OH", "length_ang": 1.644, "bond_order": 0.74, "charge": -0.94, "hydrogen_bonds_accepted": 0}, {"atoms": "Si2–O3", "group": "O", "length_ang": 1.591, "bond_order": 0.94, "charge": -1.04, "hydrogen_bonds_accepted": 3}, {"atoms": "Si2–N4", "group": "NH(Si)", "length_ang": 1.719, "bond_order": 0.73, "charge": -1.21, "hydrogen_bonds_accepted": 0}, {"atoms": "Si2–O9", "group": "O(O)", "length_ang": 1.707, "bond_order": 0.62, "charge": -0.58, "hydrogen_bonds_accepted": 0}]}], "barrier": {"at_25_C_kJ_per_mol": {"ωB97M-V": 66.5, "PBE0-D3(BJ)": 61.2, "r²SCAN-D4": 53.9, "LC-ωPBE-D3(BJ)": 67.1, "ωB97M-V in C-PCM": 60.9}, "range_over_the_methods_kJ_per_mol": 13.2, "that_range_as_percent_of_ωB97M-V's_barrier": 20, "by_ωB97M-V_it_runs": "from the separate reactants to saddle 2", "its_parts_by_ωB97M-V_kJ_per_mol": {"energy_in_a_vacuum": -100.1, "the_continuum": 81.0, "zero_point_energy": 14.8, "thermal_enthalpy": -11.2, "minus_T_times_entropy": 82.0}, "the_same_rise_by_the_structures'_B3LYP-D4_kJ_per_mol": 73.0}, "rates": [{"celsius": 25, "barrier_by_ωB97M-V_kJ_per_mol": 66.5, "log10_of_the_rate_per_second_with_1_mol_per_L_of_etchant": {"ωB97M-V": 1.1, "PBE0-D3(BJ)": 2.1, "r²SCAN-D4": 3.4, "LC-ωPBE-D3(BJ)": 1.0, "ωB97M-V in C-PCM": 2.1}, "log10_of_the_dilute_rate_constant_from_the_separate_reactants_by_ωB97M-V_L_per_mol_s": 1.1}, {"celsius": 80, "barrier_by_ωB97M-V_kJ_per_mol": 80.6, "log10_of_the_rate_per_second_with_1_mol_per_L_of_etchant": {"ωB97M-V": 0.9, "PBE0-D3(BJ)": 1.8, "r²SCAN-D4": 3.2, "LC-ωPBE-D3(BJ)": 0.8, "ωB97M-V in C-PCM": 1.8}}], "net_reaction": {"about": "That bond's reaction with the neutral reagent, between separate molecules in the continuum with no explicit water, each at 1 mol/L but for water, which is pure. Against eight measured equilibria, ωB97M-V's net reactions are 28 kJ/mol (109%) too favourable for the four in which HF replaces a borate's OH, and 6 (47%) off on average for the rest.", "smiles": "OO + O[Si](O)(N[SiH3])N[SiH3] >> N[SiH3] + OO[Si](O)(O)N[SiH3]", "free_energy_at_25_C_kJ_per_mol": {"ωB97M-V": -13.9, "PBE0-D3(BJ)": -9.1, "r²SCAN-D4": -18.9, "LC-ωPBE-D3(BJ)": -6.6, "CCSD(T)": -13.9, "ωB97M-V in C-PCM": -18.4}, "energy_without_thermal_terms_by_ωB97M-V_kJ_per_mol": -10.5}, "other_saddles_or_held_points": {"about": "These are the structures' own B3LYP-D4 energies, with no thermal terms, above the reactants' complex. None is on the paths above.", "list": [{"between": ["the products' complex", "an adduct"], "is_a_saddle": true, "energy_kJ_per_mol": 46.6, "changing_bonds_ang": ["Si–N 2.31"]}, {"between": ["intermediate 2", "an adduct"], "is_a_saddle": true, "energy_kJ_per_mol": 56.6, "changing_bonds_ang": ["O–H 1.14", "O–H 1.30"]}, {"between": ["intermediate 1", "an adduct"], "is_a_saddle": true, "energy_kJ_per_mol": 76.4, "changing_bonds_ang": ["N–H 1.20", "O–H 1.33"]}, {"between": ["intermediate 1", "an adduct"], "is_a_saddle": true, "energy_kJ_per_mol": 81.8, "changing_bonds_ang": ["N–H 1.17", "O–H 1.38", "O–H 1.62"]}]}, "starts_in_the_search": 9385, "series": ["Si(OH)–NHSiH₃, with OH or NHSiH₃ on the centre, in which what changes is the number of NHSiH₃ groups on the centre", "Si(NHSiH₃)(OH)₂–NHSiH₃ with each etchant"], "structures_ang": {"the separate cluster": ["O 1.106 1.674 -1.715", "Si 0.167 0.816 -0.665", "O -0.962 1.800 0.033", "N 0.983 0.200 0.704", "Si 0.586 0.372 2.384", "N -0.464 -0.460 -1.607", "Si -0.858 -2.058 -1.063", "H 1.444 2.533 -1.421", "H -1.684 2.144 -0.513", "H 1.817 -0.357 0.514", "H -0.804 -0.066 2.664", "H 0.715 1.774 2.861", "H 1.528 -0.479 3.150", "H -0.614 -0.278 -2.601", "H -1.700 -2.701 -2.101", "H 0.344 -2.906 -0.843", "H -1.604 -2.008 0.219"], "the reactants' complex": ["O 1.451 -0.363 1.254", "Si 0.660 -0.381 -0.214", "O -0.657 -1.293 -0.116", "N 0.377 1.294 -0.555", "Si 0.727 2.650 0.448", "N 1.739 -0.919 -1.450", "Si 2.703 0.075 -2.479", "O -0.506 -1.249 3.037", "O -1.146 -2.263 2.228", "O -2.890 0.084 0.200", "O -2.273 0.745 2.759", "O -1.311 -2.849 -2.163", "H 0.876 -0.634 2.005", "H -1.166 -0.495 3.011", "H -0.128 1.507 -1.416", "H 2.175 2.761 0.766", "H 0.005 2.620 1.751", "H 0.309 3.878 -0.278", "H 1.846 -1.927 -1.573", "H 3.532 1.046 -1.718", "H 1.899 0.867 -3.449", "H 3.609 -0.812 -3.255", "H -0.956 -1.933 1.278", "H -2.041 -0.426 0.019", "H -2.869 0.835 -0.412", "H -2.541 0.584 1.815", "H -1.761 1.568 2.735", "H -1.043 -2.256 -1.400", "H -0.621 -2.714 -2.829"], "saddle 1": ["O -0.404 -1.927 -0.192", "Si 0.676 -0.695 0.127", "O 1.997 -0.517 -0.868", "N 1.437 -1.468 1.511", "Si 0.924 -2.844 2.396", "N 0.075 0.740 0.877", "Si 0.191 1.103 2.556", "O -0.400 0.174 -1.728", "O 0.527 0.941 -2.552", "O -0.138 3.433 -1.528", "O -1.518 -1.570 -3.353", "O -2.394 1.860 -1.379", "H -0.960 -1.817 -0.977", "H 1.787 0.056 -1.637", "H 2.360 -1.113 1.762", "H 1.755 -2.951 3.626", "H 1.061 -4.137 1.665", "H -0.502 -2.743 2.806", "H -0.391 1.430 0.293", "H -0.470 2.422 2.758", "H -0.496 0.122 3.437", "H 1.588 1.228 3.054", "H 0.417 1.863 -2.207", "H 0.249 3.567 -0.650", "H -1.031 3.046 -1.357", "H -1.057 -0.883 -2.783", "H -0.811 -2.160 -3.652", "H -1.693 1.145 -1.498", "H -2.780 1.694 -0.506"], "intermediate 1": ["O 0.697 -1.420 -0.626", "Si 0.681 0.187 -0.088", "O 1.385 -0.224 1.464", "N 1.977 1.243 -0.581", "Si 2.276 1.842 -2.169", "N -0.789 0.780 0.672", "Si -1.847 1.913 -0.098", "O -0.084 0.748 -1.740", "O -0.755 -0.268 -2.518", "O -0.333 -3.347 1.052", "O -2.558 -1.587 0.703", "O 0.128 -1.721 3.305", "H 0.218 -1.508 -1.470", "H 2.257 -0.637 1.396", "H 2.668 1.482 0.128", "H 1.385 2.939 -2.634", "H 3.648 2.434 -2.125", "H 2.311 0.799 -3.227", "H -0.767 0.835 1.691", "H -1.199 3.132 -0.647", "H -2.680 1.296 -1.166", "H -2.797 2.375 0.955", "H -1.695 -0.130 -2.295", "H -0.186 -2.931 1.930", "H 0.101 -2.713 0.431", "H -1.916 -2.320 0.814", "H -1.978 -0.793 0.680", "H -0.716 -1.294 3.516", "H 0.566 -1.112 2.648"], "saddle 2": ["O 1.895 -0.409 -0.712", "Si 0.859 0.755 -0.055", "O 1.908 1.002 1.311", "N 0.705 2.471 -0.290", "Si 0.045 3.342 -1.625", "N -0.476 -0.035 0.954", "Si -1.777 1.044 1.506", "O -0.221 0.669 -1.533", "O -0.220 -0.585 -2.265", "O -0.184 -3.891 0.798", "O -1.445 -1.919 -0.416", "O 2.294 -2.602 0.990", "H 1.491 -0.799 -1.512", "H 2.305 0.191 1.657", "H 1.140 3.044 0.431", "H -1.426 3.218 -1.790", "H 0.318 4.783 -1.345", "H 0.679 3.037 -2.934", "H -0.054 -0.478 1.778", "H -2.722 0.229 2.306", "H -1.235 2.132 2.350", "H -2.466 1.595 0.322", "H -0.786 -1.178 -1.666", "H -0.719 -3.193 0.308", "H -0.132 -4.645 0.192", "H -2.413 -1.911 -0.385", "H -0.992 -0.949 0.322", "H 1.432 -3.075 0.929", "H 2.196 -1.842 0.375"], "intermediate 2": ["O 0.333 -0.314 -1.829", "Si -0.532 -0.199 -0.402", "O -0.603 -1.589 0.527", "N -1.655 1.108 -0.153", "Si -1.387 2.556 0.749", "N -2.019 -1.173 -1.500", "Si -1.729 -2.917 -1.793", "O 1.943 0.077 0.727", "O 0.628 0.695 0.545", "O 2.971 1.995 2.224", "O 2.952 0.682 -1.560", "O 1.336 -1.626 2.554", "H 1.226 0.091 -1.811", "H 0.006 -1.623 1.297", "H -2.577 1.053 -0.580", "H -1.114 2.337 2.193", "H -2.654 3.337 0.661", "H -0.306 3.426 0.215", "H -2.132 -0.663 -2.382", "H -2.429 -3.286 -3.049", "H -0.289 -3.185 -1.951", "H -2.315 -3.676 -0.671", "H -2.910 -1.064 -1.004", "H 2.586 1.259 1.653", "H 2.248 2.633 2.319", "H 2.653 0.472 -0.608", "H 3.014 1.648 -1.604", "H 1.086 -1.127 3.345", "H 1.670 -0.929 1.889"], "saddle 3": ["O -0.444 -1.895 0.631", "Si -0.381 -0.402 -0.084", "O 0.331 -0.425 -1.579", "N -1.631 0.741 0.239", "Si -1.491 2.245 1.079", "N -2.118 -1.499 -1.419", "Si -2.351 -0.827 -3.026", "O 2.097 -0.128 0.905", "O 0.749 0.450 0.877", "O 3.296 1.642 2.448", "O 2.873 0.679 -1.425", "O 1.492 -1.973 2.620", "H 0.175 -2.004 1.391", "H 1.205 0.027 -1.630", "H -2.570 0.537 -0.093", "H -1.145 2.105 2.518", "H -2.826 2.898 1.000", "H -0.496 3.165 0.470", "H -2.966 -1.541 -0.847", "H -2.303 0.651 -2.956", "H -1.292 -1.348 -3.916", "H -3.675 -1.211 -3.586", "H -1.737 -2.448 -1.434", "H 2.834 0.956 1.872", "H 2.865 1.567 3.312", "H 2.680 0.399 -0.468", "H 2.886 1.647 -1.413", "H 2.078 -2.738 2.526", "H 1.864 -1.270 1.990"], "the products' complex": ["O -1.383 1.221 0.042", "Si 0.229 1.245 -0.283", "O 1.154 0.461 0.748", "N 0.427 0.782 -1.927", "Si -0.772 0.679 -3.169", "N -2.195 -1.239 1.006", "Si -1.947 -2.500 -0.167", "O 0.564 3.510 1.001", "O 0.648 2.900 -0.322", "O 0.212 -0.887 2.835", "O 2.370 -1.771 -0.058", "O 2.695 2.166 2.014", "H -1.748 0.348 0.371", "H 1.410 3.197 1.426", "H 1.374 0.528 -2.211", "H -0.078 0.412 -4.454", "H -1.547 1.942 -3.293", "H -1.755 -0.411 -2.932", "H -1.518 -1.225 1.782", "H -2.004 -3.880 0.392", "H -2.998 -2.375 -1.205", "H -0.607 -2.306 -0.770", "H -3.139 -1.172 1.392", "H 0.741 -1.697 2.858", "H 0.568 -0.374 2.051", "H 2.206 1.420 1.547", "H 1.906 -0.932 0.225", "H 1.663 -2.321 -0.426", "H 3.525 2.278 1.526"]}, "run_times": ["search by a learned potential (OrbMol-v2) plus a model of solvation (29 atoms): 615 s on 32 vCPUs (Intel Xeon).", "convergence of saddles, with the descents to their ends, by B3LYP-D4 in C-PCM water, in PySCF, 7 runs (29 atoms): 428 to 907 s each on 8 vCPUs (AMD EPYC).", "relaxation of the lowest candidates by B3LYP-D4 in C-PCM water, in PySCF, 5 runs (17 to 29 atoms): 159 to 713 s each on 8 vCPUs (AMD EPYC, Intel Xeon).", "vibrations by B3LYP-D4 in C-PCM water, in PySCF, 7 runs (29 atoms): 602 to 1,099 s each on 32 vCPUs (AMD EPYC, Intel Xeon).", "def2-TZVPD single points in PySCF, in four functionals in SMD water, and in ωB97M-V also in C-PCM and a vacuum, 9 runs (29 atoms): 506 to 862 s each on 8 vCPUs (AMD EPYC, Intel Xeon).", "search by a learned potential (OrbMol-v2) plus a model of solvation, 3 runs (12 to 17 atoms): 176 to 329 s each on 16 vCPUs (AMD EPYC, Intel Xeon).", "vibrations by B3LYP-D4 in C-PCM water, in PySCF, 2 runs (14 to 17 atoms): 150 to 153 s each on 16 vCPUs (AMD EPYC).", "relaxation of the lowest candidates by B3LYP-D4 in C-PCM water, in PySCF, 4 runs (4 to 14 atoms): 19 to 216 s each on 4 vCPUs (AMD EPYC, Intel Xeon).", "vibrations by B3LYP-D4 in C-PCM water, in PySCF, 3 runs (4 to 12 atoms): 13 to 170 s each on 4 vCPUs (AMD EPYC).", "search by a learned potential (OrbMol-v2) plus a model of solvation, 2 runs (4 to 7 atoms): 22 to 60 s each on 4 vCPUs (AMD EPYC).", "def2-TZVPD single points in PySCF, in four functionals in SMD water, and in ωB97M-V also in C-PCM and a vacuum, 5 runs (4 to 17 atoms): 22 to 303 s each on 4 vCPUs (AMD EPYC, Intel Xeon)."]}